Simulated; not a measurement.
{"formula": "Fe7C3", "space_group": "Pnma", "property": "the elastic constants, and the bulk, shear and Young's moduli", "method": {"name": "small strains, starting from the crystal as relaxed in vdW-DF3-opt2", "program": "VASP 6.6.1", "run_in": "vdW-DF3-opt2", "as_run": ["VASP strained the relaxed crystal, in vdW-DF3-opt2."], "in_general": "The cell is strained slightly along each independent direction, its atoms are relaxed, and the elastic constants are read from the stresses, in the ground state's own method and magnetic order. The moduli are Hill's means for a dense polycrystal at 0 K. They say how a perfect crystal gives at first, and nothing of when it yields or breaks. Our DFT code, VASP or ABINIT gives the forces and stresses, and our own scripts fit the constants to them. Outside our DFT code they also relax the atoms, and they correct VASP's stress for its cutoff."}, "notes": ["VASP strained the relaxed crystal, in vdW-DF3-opt2."], "values": {"bulk_modulus_in_GPa": null, "shear_modulus_in_GPa": null, "Young's_modulus_in_GPa": null}, "structure": {"cell": {"a": 4.484, "b": 6.801, "c": 11.636}, "sites": [["Fe", "4c", 0.0794, 0.25, 0.1276], ["Fe", "4c", 0.2737, 0.25, 0.9119], ["Fe", "4c", 0.2927, 0.25, 0.6989], ["Fe", "8d", 0.0612, 0.0638, 0.3082], ["Fe", "8d", 0.2491, 0.5661, 0.0155], ["C", "4c", 0.4691, 0.25, 0.0619], ["C", "8d", 0.0412, 0.0267, 0.8532]], "relaxed_in": "vdW-DF3-opt2", "starting_structure": "a calculated one from the Materials Project"}, "notes_on_the_results": {"notes": ["Stiffness: no result. A strained cell's calculation didn't finish."]}, "run_times": {"this_calculation": ["The learned potential PET-OMat, finite-difference Hessian to precondition DFT's relaxation (40 atoms): 22 s on 4 vCPUs (AMD EPYC).", "VASP, vdW-DF3-opt2 relaxation in a fixed cell for the elastic constants, unfinished (40 atoms, 308 k-points, spin-polarised): 5.0 h on 32 vCPUs (AMD EPYC).", "Together these used 160 vCPU-hours."]}}